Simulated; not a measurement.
{"formula": "CdSb2O6", "space_group": "P-31m", "property": "Mössbauer parameters", "of": {"nucleus": "121Sb"}, "method": {"name": "r²SCAN", "program": "dft", "known_error": "In our tests its isomer shifts missed 16 measured ones by 0.5 mm/s on average, and its quadrupole couplings missed 83 measured ones of various elements, three of them Sb's, by 10% in the median."}, "notes": ["The parameters are for atoms at rest. Velocities are for the γ ray of 37.13 keV. The coupling is eQVzz, for the ground level's tabulated quadrupole moment Q of −543 mb (Stone, IAEA, INDC(NDS)-0833, 2021).", "The isomer shift is against InSb, from the density at the nucleus by a straight line that is fitted to the measured shifts of 16 sites. In our tests that line put InSb itself at +0.47 mm/s, and not at zero. How well it ranks similar crystals hasn't been tested.", "Spin–orbit coupling is left out, which can move the gradients at and beside Sb. In our tests it moved some heavy elements' by next to nothing, and Bi's in Bi₂Se₃ by over half.", "The remaining notes are on the crystal's structure and ground state.", "The gap of an oxide of Zn, Cd, In or tetravalent Sn in r²SCAN is often half the real one."], "structure": {"cell": {"a": 5.26, "c": 4.827}, "sites": [["Cd", "1a", 0, 0, 0], ["Sb", "2d", "1/3", "2/3", 0.5], ["O", "6k", 0.3657, 0, 0.2764]], "relaxed_in": "r²SCAN", "starting_structure": "a calculated one from the Materials Project"}, "values": {"sites": {"Sb": {"isomer_shift_mm_per_s": 7.97, "quadrupole_coupling_mm_per_s": -2.46, "Vzz_1e21_V_per_m2": 5.61, "asymmetry": 0, "Vzz_axis": "along c"}}}, "ground_state": {"method": "r²SCAN", "program": "dft", "energy_above_hull_meV_per_atom": 0, "magnetic_order": "none"}, "notes_on_the_results": {"notes": ["By Löwdin's projections, Sb's valence shell holds 1.00 s and 1.76 p electrons, of which the p orbital along the axis of Vzz holds 0.58 electrons, and the two across it 0.59 each on average. These counts move charge from anions to cations, so they compare only between sites with like neighbours, and to about 0.03 electron. In our tests an imbalance of under 0.2 electron followed the gradient poorly. In a few test crystals an s electron was worth about −19 mm/s of shift, and a p electron +1."]}, "run_times": {"this_property": ["r²SCAN single point with electric field gradients (9 atoms, 392 k-points): 10 s on 4 vCPUs (AMD EPYC).", "r²SCAN single point (9 atoms, 392 k-points): 9 s on 4 vCPUs (AMD EPYC).", "Together these used 76 vCPU-seconds."]}}